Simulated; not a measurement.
{"formula": "Rb3Sr(BO3)2", "space_group": "P-3m1", "property": "plasma frequency and Fermi velocity", "method": {"name": "r²SCAN", "program": "The DFT code and BoltzTraP2 26.3.1", "known_error": "In our tests on 28 metals, its plasma frequencies missed the measured ones by 13% in the median and were mostly too high, most of all in the magnets Fe and FeSn, at 1.7 and 2.6 times the measured."}, "notes": ["BoltzTraP2 interpolated the bands from 306 irreducible k-points. The sums over the Fermi surface are at 300 K, without spin–orbit coupling. The plasma frequency is Drude's, unscreened. All electrons are taken to have one mean free path λ, which isn't calculated. Correlations that make electrons heavier are left out.", "These are the figures of the magnetic order that is given, and can change much with that order.", "The remaining notes are on the crystal's structure and ground state.", "r²SCAN can give a metal moments that are too large, or that the real one lacks, and can choose the wrong order."], "caution": "Some of these results are doubtful; see the notes after them.", "structure": {"cell": {"a": 5.861, "c": 7.133}, "sites": [["Rb", "1a", 0, 0, 0], ["Rb", "2d", "1/3", "2/3", 0.2679], ["Sr", "1b", 0, 0, 0.5], ["B", "2d", "1/3", "2/3", 0.7121], ["O", "6i", 0.1979, 0.8021, 0.7102]], "relaxed_in": "r²SCAN", "starting_structure": "a calculated one from the Alexandria database"}, "values": {"plasma_frequency_eV": 0.83, "rms_fermi_velocity_1e5_m_per_s": 0.97, "resistivity_times_mean_free_path_1e-16_ohm_m2": 73.1, "lowest_plasma_frequency_eV": 0.16, "highest_plasma_frequency_eV": 1.01, "resistivity_times_mean_free_path_along_best_axis_1e-16_ohm_m2": 49.7, "resistivity_times_mean_free_path_along_worst_axis_1e-16_ohm_m2": null, "spin_polarisation_of_current_percent": -100}, "ground_state": {"method": "r²SCAN", "program": "dft", "energy_above_hull_meV_per_atom": 29, "magnetic_order": "ferromagnetic", "kind_of_order_is_decided_in_this_method": false}, "notes_on_the_results": {"notes": ["The plasma frequency is 1.01 eV in the ab plane and 0.16 along c, with a root mean square of 0.83.", "The resistivity times λ is 49.7 × 10⁻¹⁶ Ω m² in the ab plane and 1300 along c, with a harmonic mean of 73.1. A product of over 999 isn't given as a value, since it is only rough, and the k-mesh's noise can make it far too low.", "The mean plasma frequency is 0.00 eV for the majority spin and 0.83 eV for the minority spin, which add in squares. In these sums the two spins have 0.00 and 0.49 states per eV and atom. With one relaxation time, the current's spin polarisation is 100%, in favour of the minority spin.", "A plasma frequency under 0.2 eV may be mostly the k-mesh's noise.", "The remaining notes are on the crystal's structure and ground state.", "The magnetic order is undecided, since a rougher run with opposed spins, which are slight within the atomic spheres, ended near or below parallel spins and wasn't followed up.", "The ground state's Fermi level lies about 0.2 eV above a gap of about 0.3 eV, with 1 electron between them for every 12 atoms, and about 0.3 eV below a gap of about 3.3 eV, with 1 hole between them for every 12 atoms. The crystal's carriers and moments are those of holes in its anions' p bands. A functional without exact exchange spreads such holes too far, and so can a hybrid on the same symmetric structure. A real crystal would probably trap them, on single anions or in bonds between two, and not be a magnetic metal."]}, "run_times": {"this_property": ["r²SCAN single point with band energies, 5 runs (12 atoms, 525 k-points, spin-polarised): from 16 s (bands at 55 k-points) to 46 s (bands at 320 k-points) on 16 vCPUs (Intel Xeon), summing to 2.3 min.", "BoltzTraP2, band interpolation and Boltzmann transport, 3 runs (12 atoms, 3 bands): from 2 s (55 irreducible k-points) to 2 s (306 irreducible k-points) on 4 vCPUs (AMD EPYC), summing to 6 s.", "Together these used 37 vCPU-minutes."]}}